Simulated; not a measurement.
{"formula": "ZnMnTi(PO4)3", "space_group": "Cc", "property": "relaxed structure and formation energy", "method": {"name": "r²SCAN+U (U = 1.7 eV on Mn and 1.4 eV on Ti)", "program": "dft", "known_error": "On oxides and halides with a U in our tests, it missed measured formation enthalpies by 0.03 eV per atom and volumes by 1% on average. Its competing phases and elements may have used any of our builds. Put on one zero, their energies agreed within 0.13 meV per atom in nine of ten, but about one magnetic run in fifty ended in another state."}, "notes": ["A learned potential took the relaxation's first steps, and DFT finished it. No distortion of lower symmetry was looked for, except any that an order of spins or orbitals brings, so the crystal may be unstable against one.", "The hull is built from a list of measured and predicted phases of these elements, in the same method. Most of those were relaxed by a learned potential and then loosely by DFT, which in a few left the potential's cell as it was.", "The energies of the metals with a U, and of O₂, F₂ and Cl₂, each have a shift that is fitted to measured formation enthalpies.", "A label such as P1 counts that element's sites, in the structure's order.", "The formation energy is relative to hcp Zn, Mn's fitted energy, Ti's fitted energy, black P (measured enthalpies usually start from red P or else from white P, which lies higher) and O₂'s fitted energy.", "In our tests on oxides, the gap in r²SCAN with a U missed measured ones by 0.5 eV on average, and was about as often too wide as too narrow.", "r²SCAN+U can choose the wrong magnetic order, or give one to a crystal that really has none.", "With a U, an order of the d orbitals can distort a crystal far more than it really does."], "caution": "Some of these results are doubtful; see the notes after them.", "structure": {"cell": {"a": 14.432, "b": 8.515, "c": 8.566, "beta": 124.59}, "sites": [["Zn", "4a", 0, 0.246, 0], ["Mn", "4a", 0.1405, 0.2543, 0.8564], ["Ti", "4a", 0.353, 0.2483, 0.6438], ["P", "4a", 0.0976, 0.3998, 0.4505], ["P", "4a", 0.2447, 0.041, 0.2562], ["P", "4a", 0.3948, 0.3976, 0.0425], ["O", "4a", 0.0118, 0.325, 0.2536], ["O", "4a", 0.0811, 0.3507, 0.5998], ["O", "4a", 0.0814, 0.4192, 0.9315], ["O", "4a", 0.1517, 0.1439, 0.1003], ["O", "4a", 0.1947, 0.0631, 0.8332], ["O", "4a", 0.2135, 0.3492, 0.4978], ["O", "4a", 0.2827, 0.3543, 0.0057], ["O", "4a", 0.303, 0.0622, 0.6868], ["O", "4a", 0.3399, 0.146, 0.4148], ["O", "4a", 0.4021, 0.3436, 0.8778], ["O", "4a", 0.4128, 0.4218, 0.5545], ["O", "4a", 0.4846, 0.326, 0.2368]], "relaxed_in": "r²SCAN+U (U = 1.7 eV on Mn and 1.4 eV on Ti)", "before_relaxation": {"source": "a calculated one from the Materials Project", "space_group": "R3c", "cell": {"a": 8.639, "c": 20.853}, "sites": [["Zn", "6a", 0, 0, 0], ["Mn", "6a", 0, 0, 0.1421], ["Ti", "6a", 0, 0, 0.3531], ["P", "18b", 0.0386, 0.3715, 0.4138], ["O", "18b", 0.0039, 0.19, 0.8073], ["O", "18b", 0.0218, 0.1833, 0.422], ["O", "18b", 0.1348, 0.4659, 0.3529], ["O", "18b", 0.1656, 0.4845, 0.7417]]}}, "values": {"formation_energy_eV_per_atom": -2.494, "energy_above_hull_meV_per_atom": 31, "band_gap_eV": 1.17, "gap_is_direct": false, "least_direct_gap_eV": 1.19, "density_g_per_cm3": 3.47, "volume_Å3_per_atom": 12.04, "magnetic_order": "ferromagnetic", "kind_of_order_is_decided_in_this_method": true, "net_moment_μB_per_formula_unit": 4.0, "dimensions_of_bonding": 3, "is_polar": true, "nearest_neighbours_Å": {"P–O": 1.49, "Ti–O": 1.86, "Mn–O": 1.87, "Zn–O": 2.04}, "neighbours": {"Zn": "6 O at 2.04 to 2.22 Å", "Mn": "6 O at 1.87 to 2.21 Å [MnO₆ octahedron, uneven bonds, angles 78 to 101°]", "Ti": "6 O at 1.86 to 2.06 Å [TiO₆ octahedron, uneven bonds, angles 77 to 98°]", "P1, P2 and P3": "4 O at 1.49 to 1.55 Å", "O1, O9 and O11": "1 P at 1.55 Å, 1 Ti at 2.02 to 2.06 Å and 1 Zn at 2.12 to 2.19 Å", "O2, O5 and O7": "1 P at 1.49 to 1.51 Å and 1 Mn at 1.87 to 2.02 Å (P–O–Mn 151 to 153°)", "O3 and O12": "1 P at 1.54 to 1.55 Å, 1 Mn at 1.93 to 1.99 Å and 1 Zn at 2.16 to 2.22 Å", "O4": "1 P at 1.52 Å, 1 Zn at 2.04 Å and 1 Mn at 2.21 Å", "O6, O8 and O10": "1 P at 1.54 to 1.55 Å and 1 Ti at 1.86 to 1.89 Å (P–O–Ti 154 to 157°)"}, "shortest_distances_of_other_pairs_Å": {"Zn–Mn": 2.91, "Zn–Ti": 3.0}, "lowest_mixture_of_other_formulas": [{"formula": "MnTi4(PO4)6", "space_group": "R-3", "share_of_atoms": 0.324, "formation_energy_eV_per_atom": -2.8, "structure_is_from": "the Materials Project"}, {"formula": "Zn3(PO4)2", "space_group": "C2/c", "share_of_atoms": 0.241, "formation_energy_eV_per_atom": -2.224, "structure_is_from": "the Materials Project"}, {"formula": "MnPO4", "space_group": "P2_1/c", "share_of_atoms": 0.222, "formation_energy_eV_per_atom": -2.34, "structure_is_by_analogy": true}, {"formula": "TiP2O7", "space_group": "P2_1/c", "share_of_atoms": 0.185, "formation_energy_eV_per_atom": -2.761, "structure_is_by_analogy": true}, {"formula": "MnO2", "space_group": "P4_2/mnm", "share_of_atoms": 0.028, "formation_energy_eV_per_atom": -1.836, "structure_is_from": "the Materials Project"}], "energy_above_that_mixture_meV_per_atom": 31}, "notes_on_the_results": {"notes": ["The crystal's relaxation began in space group R3c with 36 atoms in the primitive cell, and didn't keep that symmetry.", "Through its 6 O, Zn shares faces with 1 Mn and 1 Ti, and corners with 6 P. Through its 6 O, Mn shares a face with 1 Zn, and corners with 6 P. Through its 6 O, Ti shares a face with 1 Zn, and corners with 6 P. Through its 4 O, each P shares corners with 2 Zn, 2 Mn and 2 Ti.", "No other structure of this formula was found to lie lower.", "The gap depends on the magnetic order: on the k-points of the final runs in r²SCAN+U, an order with opposed spins at +4.3 meV per Mn has a gap about 0.4 eV wider than the given order's.", "Occupations of the d shells' natural orbitals, out of 1 for each spin, with U = 1.7 eV on Mn and 1.4 eV on Ti: Mn, majority 0.99 × 3, 0.98, 0.40 and minority 0.22, 0.14, 0.09, 0.07, 0.06; Ti, 0.27 × 2, 0.18, 0.17, 0.14 in both spins.", "The electrons with a U may settle in several states, and this is the lowest that a search found in this cell. The orbitals with a U have less symmetry than the starting structure, and the atoms were free to follow.", "The band gap is indirect, from the zone-boundary point k = (1, 0, 0) to a point near k = (0, 0.7, 0). At their nearest, the two edges' k-points lie 0.22 Å⁻¹ apart. Both edges of the gap belong to the majority spin. The least direct gap within one spin lies at the zone-boundary point k = (1, 0, 0). Here k is in the reciprocal axes of the conventional cell."]}, "run_times": {"relaxation_and_ground_state": ["The learned potential PET-OMat, first guess at the structure, which DFT may not use (36 atoms): 11 s on 4 vCPUs (AMD EPYC).", "r²SCAN+U single point, 2 runs (36 atoms, 3×3×3 k-mesh, spin-polarised): 72 to 83 s each on 4 vCPUs (AMD EPYC).", "r²SCAN+U search for the lowest filling of the orbitals, 3 runs (36 atoms, spin-polarised, light settings): from 33 s (6 k-points) to 3.2 min (9 k-points) on 4 vCPUs (AMD EPYC), summing to 4.3 min.", "r²SCAN+U single point, 4 runs (36 atoms, 3×3×3 k-mesh, spin-polarised): 65 to 72 s each on 4 vCPUs (AMD EPYC), summing to 4.5 min.", "r²SCAN+U single point, 21 runs (spin-polarised): from 12 s (36 atoms, 16 k-points, light settings) to 4.4 min (72 atoms, 64 k-points) on 16 vCPUs (AMD EPYC), summing to 20 min.", "r²SCAN+U relaxation, 5 runs (36 atoms, spin-polarised): from 76 s (24 k-points, 11 steps) to 89 s (50 k-points, 9 steps) on 16 vCPUs (AMD EPYC), summing to 6.8 min.", "r²SCAN+U single point with band energies, 3 runs (36 atoms, 128 k-points, spin-polarised): from 67 s (bands at 26 k-points) to 1.8 min (bands at 74 k-points) on 16 vCPUs (AMD EPYC), summing to 4.1 min.", "Together these used 8.9 vCPU-hours."]}}